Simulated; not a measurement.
{"formula": "ZrPd12Bi3", "space_group": "P4/mmm", "property": "optical response and colour of a metal", "method": {"name": "r²SCAN", "program": "dft", "known_error": "In our tests on 21 metals, its reflectance near 633 nm missed the measured one by 4 percentage points in the median, but by 19 to 28 in copper, TiN and AuAl₂, and in an earlier test by 38 in VN."}, "notes": ["The spectrum is that of independent particles, without local fields or spin–orbit coupling. The free electrons' damping isn't calculated, but taken as 0.1 eV. The transitions between bands are smeared by 0.1 eV, and their lifetimes, which would smooth peaks and dips, are left out.", "A reflectance is a flat surface's at normal incidence, and the colour is that of its mirror reflection in daylight. They and ε are means over polarisations. The film is free-standing and has that mean ε, and the sunlight is AM1.5G. The sphere is far smaller than the wavelength, and a value for a range is a mean over photon energy.", "The lowest plasmon is taken as the first energy at which ε₁ rises through zero with an ε₂ under 2, or under 5 if that zero is sharp."], "structure": {"cell": {"a": 4.068, "c": 16.387}, "sites": [["Zr", "1a", 0, 0, 0], ["Pd", "1c", 0.5, 0.5, 0], ["Pd", "1d", 0.5, 0.5, 0.5], ["Pd", "2h", 0.5, 0.5, 0.2454], ["Pd", "4i", 0, 0.5, 0.1175], ["Pd", "4i", 0, 0.5, 0.3728], ["Bi", "1b", 0, 0, 0.5], ["Bi", "2g", 0, 0, 0.2486]], "relaxed_in": "r²SCAN", "starting_structure": "a calculated one from the Alexandria database"}, "values": {"unscreened_plasma_energy_of_free_electrons_eV": 3.13, "least_unscreened_plasma_energy_over_polarisations_eV": 2.27, "polarisation_of_plasmon_and_onset": "across c", "lowest_plasmon_eV": null, "interband_onset_eV": null, "reflectance_percent": {"450 nm": 59, "550 nm": 63, "633 nm": 62, "650 nm": 62}, "permittivity_at_633_nm": {"ε1": -0.9, "ε2": 34}, "interband_ε2": {"0.5 eV": 54, "0.75 eV": 46, "1 eV": 32, "1.25 eV": 33, "1.5 eV": 27, "2 eV": 33, "3 eV": 14, "5 eV": 7.6}, "plasmonic_quality_−ε1/ε2_at_633_nm": 0.03, "colour_CIELAB": {"L*": 83, "a*": -2, "b*": 3, "C*": 4}, "sunlight_absorbed_by_an_opaque_piece_percent": 40, "daylight_through_a_10_nm_film_percent": 15, "width_of_hyperbolic_range_eV": 0.0, "absorption_of_a_small_sphere_in_water_um2_per_um3": {"400 to 700 nm": 13, "700 to 1350 nm": 4.0}, "mean_interband_ε2_from_800_to_2500_nm": 37}, "ground_state": {"method": "r²SCAN", "program": "dft", "energy_above_hull_meV_per_atom": 25, "magnetic_order": "none"}, "notes_on_the_results": {"notes": ["The free electrons' plasma energy is 3.13 eV (3.5 across c and 2.3 along c). The plasmon is given for light polarised across c, where the crystal conducts best. That polarisation's ε₁ first rises through zero at 0.91 eV, but with an ε₂ of 28 that is too damped to count as a plasmon. That polarisation has no plasmon up to 24 eV.", "Up to 8 eV, the mean ε₂ of the transitions between bands has a local peak of 36 at 1.8 eV. For light polarised across c, the ε₂ of the transitions between bands is already over 1 at 0.3 eV, the lowest energy that is looked at, so no onset is given.", "At 633 nm, depending on the polarisation, it reflects 63% across c and 60% along c, a contrast of 3 points.", "The absorption of a small sphere of it in water has no strong, clear peak between 0.5 and 5 eV, but rises to 67 μm² per μm³ by 5 eV. The sphere's plasmon needs ε₁ near −3.5 and a small ε₂.", "From 0.52 eV to 0.91 eV, ε₁ is negative for one polarisation and positive for another, and that is the widest of several such stretches. But to count as hyperbolic it has to be larger in size than ε₂ in both, and no such range is 0.05 eV wide. Within that stretch it comes nearest at 0.64 eV, where ε is −14 + 52i across c and 13 + 60i along c."]}, "run_times": {"this_property": ["r²SCAN single point with independent-particle optics (16 atoms, 256 k-points, 128-point k-mesh for the optics, 287 bands, k·p interpolation between the k-points): 6.0 min on 4 vCPUs (Intel Xeon)."]}}